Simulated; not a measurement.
{"reaction": "BCl2(NEt2) → BHCl2 + EtN=CHMe", "what": "β-Hydride elimination from NEt2 in dichloro(diethylamino)borane, in the gas", "ligands": {"NEt2": "diethylamido"}, "about": "Each species is calculated as one uncharged molecule in vacuum, in its lowest form found, whatever its form in a real solid, liquid or vapour. Molecules are chosen to fill series, and some have never been made.", "series": ["β-Hydride elimination from NEt2 in MCl2(NEt2), in the gas", "β-Hydride elimination from X in BCl2X, in the gas", "β-Hydride elimination from NEt2 in B(NEt2)Z2, in the gas"], "method": {"program": "The DFT code, in Gaussian basis sets, with all electrons and scalar relativity (X2C).", "structures": "Shapes, conformers and spins were searched with the learned potential OrbMol-v2. The lowest few of each spin were then relaxed in PBE0-D3(BJ), which also gave the harmonic vibrations. That used x2c-TZVPPall on C and H, and the energies' basis on other atoms.", "energies": "Single points on those structures, each with a search for lower electronic states, in x2c-TZVPPall (quadruple zeta from K on) with added diffuse functions, and with no counterpoise correction. Open shells are unrestricted, and so is a singlet where that lowers it. Each species has the spin that is lowest in ωB97M-V, which is the main method. ωB97M(2) is a double hybrid.", "CCSD(T)": "On restricted Hartree–Fock orbitals, in x2c-TZVPPall, plus MP2's change on going to x2c-QZVPPall with added diffuse functions. Hf to Hg instead have cc-pwCVTZ-PP and cc-pwCVQZ-PP, with core potentials. The valence is correlated, with any shells just under it, and the rest is frozen. It isn't extrapolated to a complete basis.", "thermal_terms": "An ideal gas at 1 bar, of rigid rotors with PBE0-D3(BJ)'s unscaled harmonic vibrations. The entropy of modes under about 100 cm⁻¹ is damped by Grimme's formula. Only one conformer counts, so entropies and free energies of floppy molecules are rough. All the methods share these terms, and the spin–orbit shift.", "charges_and_bond_orders": "Intrinsic charges and spin populations come from the DFT code's own form of intrinsic atomic orbitals, and bond orders are Wiberg–Mayer indices in similar orbitals.", "spin_orbit_coupling": "Only degenerate radicals' first-order lowering is counted, from their PBE0 orbitals, or for a free atom from the DFT code's built-in PBE atom."}, "check_against_measurements": "This kind of step is unchecked, as the check had no such case. On 16 measured enthalpies of reductive elimination (of H2, CH4, SiH4 or a halogen, mostly from groups 13 and 14), ωB97M-V is off by a mean of 11 kJ/mol (3.7%), and passes the marks that were set beforehand.", "check_of_the_search": "Of 139 random reactions that were searched again, with 2.5 times the effort and other random starts, 0 of 263 species and 2 of 32 saddles came out over 4 kJ/mol lower. The largest fall in a barrier was 41 kJ/mol (13%). The reaction enthalpies moved by a mean of 0.1 kJ/mol (0.04%). That leaves out 1 whose repeat hadn't ended.", "products_less_reactants": {"enthalpy_at_298_K_kJ_per_mol": {"ωB97M-V": 213.1, "PBE0-D3(BJ)": 220.1, "r²SCAN-D4": 210.7, "ωB97M(2)": 214.1, "CCSD(T)": 210.7}, "agreement": "The 5 values agree on its sign. They span 9 kJ/mol, or 4% of ωB97M-V's.", "its_parts_kJ_per_mol": {"ωB97M-V electronic energy": 231.3, "spin–orbit shift": 0.0, "PBE0-D3(BJ) zero-point energy": -20.6, "heating to 298 K": 2.5}, "PBE0-D3(BJ)_entropy_at_298_K_J_per_mol_K": 190, "ωB97M-V_Gibbs_energy_at_1_bar_kJ_per_mol": {"298 K": 156, "500 K": 116, "700 K": 76}, "D3(BJ)_dispersion's_part_of_PBE0's_value_kJ_per_mol": 16.9}, "barrier": {"path": "One step, in the reactant's spin, in which a hydrogen moves from the ligand's β carbon to the centre, through a four-membered ring. No other mechanism was searched, and one may be faster.", "search": "It's the lowest found in 24 tries with the learned potential OrbMol-v2, refined in PBE0-D3(BJ). Only the potential's own saddle, which lies close by, was followed downhill to both sides.", "check_against_measurements": "This reaction counts as unchecked, as the check had too few cases like it. A check on 9 measured activation energies (of β-hydride elimination from alkyls of B, Al and Ga, and of the decay of SiH4, Si2H6 and GeH4) missed its marks, as only 5 gave a saddle in PBE0. With ωB97M-V added for such saddles, 9 of the same cases give one, and ωB97M-V is off by a mean of 10 kJ/mol (6.3%), and most on Si2H6, whose saddle lies under its products. Its changes between like molecules are 83% off, and too few are clear for a verdict.", "from_the_separate_reactants_to_the_saddle_without_tunnelling": {"enthalpy_at_298_K_kJ_per_mol": {"ωB97M-V": 243.1, "PBE0-D3(BJ)": 238.9, "r²SCAN-D4": 233.7, "ωB97M(2)": 248.4, "CCSD(T)": 250.3}, "agreement": "The 5 values agree on its sign. They span 17 kJ/mol, or 7% of ωB97M-V's.", "its_parts_kJ_per_mol": {"ωB97M-V electronic energy": 258.7, "spin–orbit shift": 0.0, "PBE0-D3(BJ) zero-point energy": -14.7, "heating to 298 K": -0.9}, "PBE0-D3(BJ)_entropy_at_298_K_J_per_mol_K": -1, "ωB97M-V_Gibbs_energy_at_1_bar_kJ_per_mol": {"298 K": 244, "500 K": 243, "700 K": 242}, "D3(BJ)_dispersion's_part_of_PBE0's_value_kJ_per_mol": -0.2}, "saddle_in_PBE0-D3(BJ)": {"imaginary_wavenumber_cm⁻¹": 446, "breaking": [{"bond": "C–H", "length_Å": 1.861, "order": 0.12}, {"bond": "B–N", "length_Å": 1.615, "order": 0.7}], "forming": [{"bond": "B–H", "length_Å": 1.25, "order": 0.75}], "moving_hydrogen's_intrinsic_charge_e": 0.04, "centre's_intrinsic_charge_e": 0.03, "atoms_Å": "B 0.000 0.000 0.000; Cl -0.172 -1.681 0.679; Cl -0.778 1.327 0.976; C 0.649 1.802 -2.059; C 1.151 0.501 -1.563; N 1.553 0.309 -0.318; C 2.571 -0.713 -0.094; C 3.949 -0.114 -0.287; H 0.233 2.405 -1.255; H -0.071 1.672 -2.866; H 1.526 2.320 -2.467; H -0.567 -0.055 -1.113; H 1.436 -0.235 -2.327; H 2.449 -1.079 0.923; H 2.423 -1.569 -0.765; H 4.093 0.235 -1.313; H 4.716 -0.862 -0.078; H 4.098 0.733 0.383"}}, "rates": {"method": "Transition-state theory for this one path, with no tunnelling or recrossing. It's capped where the step or its reverse would outrun the collisions of hard spheres 5 Å across. It's the forward rate alone, in the high-pressure limit, so a small molecule at a reactor's pressure can be far slower, and a surface far faster. The rates aren't checked against measurements, and an error of 10 kJ/mol changes one 8-fold at 300 °C. The methods share their entropies, whose error can be tenfold too, and isn't in the spread.", "200 °C": {"log10_of_the_rate_per_s": {"ωB97M-V": -13.8, "PBE0-D3(BJ)": -13.4, "r²SCAN-D4": -12.8, "ωB97M(2)": -14.4, "CCSD(T)": -14.6}, "spread_across_methods_in_powers_of_ten": 1.8, "in_ωB97M-V": {"set_by": "the saddle", "ΔH_kJ_per_mol": 243, "log10_of_the_prefactor_of_exp(−ΔH/RT)_per_s": 13.0}}, "300 °C": {"log10_of_the_rate_per_s": {"ωB97M-V": -9.0, "PBE0-D3(BJ)": -8.7, "r²SCAN-D4": -8.2, "ωB97M(2)": -9.5, "CCSD(T)": -9.7}, "spread_across_methods_in_powers_of_ten": 1.5, "in_ωB97M-V": {"set_by": "the saddle", "ΔH_kJ_per_mol": 243, "log10_of_the_prefactor_of_exp(−ΔH/RT)_per_s": 13.1}}, "400 °C": {"log10_of_the_rate_per_s": {"ωB97M-V": -5.6, "PBE0-D3(BJ)": -5.3, "r²SCAN-D4": -4.9, "ωB97M(2)": -6.1, "CCSD(T)": -6.2}, "spread_across_methods_in_powers_of_ten": 1.3, "in_ωB97M-V": {"set_by": "the saddle", "ΔH_kJ_per_mol": 243, "log10_of_the_prefactor_of_exp(−ΔH/RT)_per_s": 13.2}}}, "species": [{"species": "BCl2(NEt2)", "name": "dichloro(diethylamino)borane", "formula": "C4H10BCl2N", "spin": "singlet", "starts_relaxed": {"by the learned potential": 32, "by DFT, until clearly higher": 3}, "in_PBE0-D3(BJ)": {"bonds_to_the_centre": [{"ligand": "Cl", "count": 2, "distances_Å": {"B–Cl": 1.77}, "bond_order": 1.11, "relaxed_force_constant_N_per_m": 321, "ligand's_intrinsic_charge_e": -0.12}, {"ligand": "NEt2", "count": 1, "distances_Å": {"B–N": 1.385}, "bond_order": 1.33, "relaxed_force_constant_N_per_m": 673, "ligand's_intrinsic_charge_e": 0.03}], "angles_degrees": {"Cl–B–Cl": [117], "Cl–B–N": [122]}, "centre's_charge_e": {"intrinsic": 0.21, "Bader": 2.11}, "dipole_moment_D": 3.25, "highest_filled_level_eV": -7.43, "orbital_gap_eV": 7.15, "zero_point_energy_kJ_per_mol": 387.6, "entropy_at_298_K_J_per_mol_K": 408, "strongest_harmonic_infrared_bands_[cm⁻¹,km/mol]": [[926, 99], [971, 134], [1222, 95], [1304, 76], [1535, 216]], "atoms_Å": "B 0.000 0.000 0.000; Cl 1.381 -0.093 1.102; Cl 0.301 0.675 -1.608; C -2.648 -1.645 -1.274; C -2.421 -0.359 -0.501; N -1.260 -0.434 0.379; C -1.539 -1.004 1.691; C -2.033 0.034 2.682; H -1.803 -1.846 -1.933; H -2.769 -2.498 -0.604; H -3.550 -1.568 -1.885; H -2.287 0.472 -1.191; H -3.294 -0.125 0.114; H -2.283 -1.794 1.565; H -0.634 -1.479 2.069; H -2.930 0.538 2.318; H -1.265 0.788 2.856; H -2.275 -0.436 3.637"}}, {"species": "BHCl2", "name": "dichloroborane", "formula": "HBCl2", "spin": "singlet", "starts_relaxed": {"by the learned potential": 16, "by DFT, until clearly higher": 3}, "in_PBE0-D3(BJ)": {"bonds_to_the_centre": [{"ligand": "H", "count": 1, "distances_Å": {"B–H": 1.186}, "bond_order": 0.95, "relaxed_force_constant_N_per_m": 395, "ligand's_intrinsic_charge_e": 0.03}, {"ligand": "Cl", "count": 2, "distances_Å": {"B–Cl": 1.734}, "bond_order": 1.27, "relaxed_force_constant_N_per_m": 369, "ligand's_intrinsic_charge_e": -0.05}], "angles_degrees": {"Cl–B–Cl": [121], "Cl–B–H": [120]}, "centre's_charge_e": {"intrinsic": 0.07, "Bader": 2.01}, "dipole_moment_D": 0.47, "highest_filled_level_eV": -9.27, "orbital_gap_eV": 7.47, "zero_point_energy_kJ_per_mol": 39.0, "entropy_at_298_K_J_per_mol_K": 268, "strongest_harmonic_infrared_bands_[cm⁻¹,km/mol]": [[745, 27], [783, 9], [911, 177], [1095, 256], [2697, 69]], "atoms_Å": "B 0.000 0.000 0.000; H -0.209 -0.085 -1.164; Cl 1.224 1.085 0.574; Cl -0.923 -0.961 1.110"}}, {"species": "EtN=CHMe", "name": "N-ethylethanimine", "formula": "C4H9N", "smiles": "CC=NCC", "spin": "singlet"}], "run_times": ["search over shapes, conformers and spins, with the learned potential OrbMol-v2, 3 runs (4 to 18 atoms): 22 to 113 s each on 4 vCPUs (AMD EPYC).", "PBE0-D3(BJ) relaxations and vibrations, in the DFT code (18 atoms): 174 s on 8 vCPUs (AMD EPYC).", "single points in four functionals, with PBE0's charges and bond orders, in the DFT code, 2 runs (18 atoms): 96 to 111 s each on 8 vCPUs (AMD EPYC).", "PBE0-D3(BJ) relaxations and vibrations, in the DFT code, 2 runs (4 to 14 atoms): 23 to 49 s each on 4 vCPUs (AMD EPYC).", "single points in four functionals, with PBE0's charges and bond orders, in the DFT code, 2 runs (4 to 14 atoms): 21 to 47 s each on 4 vCPUs (AMD EPYC).", "CCSD(T) in a triple-zeta basis, and MP2 in a quadruple-zeta one, in the DFT code, 3 runs (14 to 18 atoms): 19 to 369 s each on 16 vCPUs (AMD EPYC).", "CCSD(T) in a triple-zeta basis, and MP2 in a quadruple-zeta one, in the DFT code (4 atoms): 15 s on 4 vCPUs (AMD EPYC).", "search for the saddle point, with the learned potential OrbMol-v2 (18 atoms): 322 s on 4 vCPUs (AMD EPYC).", "PBE0-D3(BJ) saddle search and vibrations, in the DFT code (18 atoms): 97 s on 8 vCPUs (AMD EPYC)."]}